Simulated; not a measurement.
{"formula": "Cs4RbCd3F12", "space_group": "Im-3m", "property": "a calculation that gave no result", "of": {"calculation": "magnetocrystalline anisotropy", "settings": {"functional": "r2SCAN", "self-consistent": false}}, "method": {"name": "magnetocrystalline anisotropy, for the crystal as relaxed in r²SCAN", "program": "dft"}, "notes": ["The remaining notes are on the crystal's structure and ground state.", "Without a U, r²SCAN can turn an insulating oxide or halide with moments into a metal.", "r²SCAN can give a metal moments that are too large, or that the real one lacks, and can choose the wrong order."], "caution": "The crystal's structure or ground state is in some doubt; see the notes after the results.", "structure": {"cell": {"a": 9.209}, "sites": [["Cs", "8c", 0.25, 0.25, 0.25], ["Rb", "2a", 0, 0, 0], ["Cd", "6b", 0, 0.5, 0.5], ["F", "12d", 0.25, 0, 0.5], ["F", "12e", 0.2762, 0, 0]], "relaxed_in": "r²SCAN", "starting_structure": "a calculated one from the Alexandria database"}, "ground_state": {"method": "r²SCAN", "program": "dft", "energy_above_hull_meV_per_atom": 19, "magnetic_order": "ferromagnetic", "kind_of_order_is_decided_in_this_method": false}, "notes_on_the_results": {"notes": ["No orbital moments are given, since in r²SCAN the moments shrink to 0.08 μB or less, from 0.08 in the ground state. By its cubic symmetry the crystal has no anisotropy of second order.", "The remaining notes are on the crystal's structure and ground state.", "The ground state's Fermi level lies about 0.2 eV below a gap of about 4.9 eV, with 1 hole between them for every 20 atoms. A functional without exact exchange, or a high symmetry, can spread out a carrier that the real crystal traps."]}, "run_times": {"this_calculation": ["r²SCAN single point with force-theorem magnetic anisotropy (20 atoms, 5×5×5 k-mesh, spin-polarised): 64 s on 16 vCPUs (Intel Xeon)."]}}